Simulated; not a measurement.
{"formula": "MnZr4(PO4)6", "space_group": "R-3", "property": "lattice thermal conductivity", "of": {"temperature_K": 600}, "method": {"name": "the phonons' Boltzmann equation with three-phonon, four-phonon and isotope scattering but none by spins, and wave-like tunnelling between branches, on forces from r²SCAN+U", "program": "The DFT code, phono3py 4.13 and FourPhonon 1.3, with our own scripts for the force constants", "known_error": "In our tests near 300 K, some in PBEsol, crystals that were too anharmonic for this method or had imaginary modes came out at 0.3 to 4 times the measured value."}, "notes": ["The crystal is taken as perfectly ordered, and any mixing of its elements on one kind of site, as in a solid solution, would usually lower the conductivity, and greatly if their masses differ widely.", "The forces are those of the ferromagnetic state that was calculated, at 0 K. Heat that the spins carry is left out, and so is their scattering of phonons. That scattering would lower the lattice's part, above all where the spins are disordered. In our test at 300 K, MnF₂, MnO and MnTe, and NiO and Fe₂O₃ with a U, came out at 0.7 to 1.4 times their measured conductivities, but Cr₂O₃ at 3.4 times.", "An element's sites are numbered in the order in which the structure lists them.", "Wavevectors q are in the reciprocal axes of the conventional cell.", "The remaining notes are on the crystal's structure and ground state.", "In our tests on oxides of divalent Mn or Ni, the gap in r²SCAN with a U was mostly too narrow, by up to 1.8 eV.", "r²SCAN+U can choose the wrong magnetic order, or give one to a crystal that really has none."], "caution": "Some of these results are doubtful; see the notes after them.", "values": {"conductivity_W_per_m_K": null}, "structure": {"cell": {"a": 8.902, "c": 21.799}, "sites": [["Mn", "3a", 0, 0, 0], ["Zr", "6c", 0, 0, 0.1472], ["Zr", "6c", 0, 0, 0.3667], ["P", "18f", 0.0135, 0.2956, 0.7456], ["O", "18f", 0.0166, 0.1983, 0.6891], ["O", "18f", 0.02, 0.2057, 0.416], ["O", "18f", 0.0181, 0.1999, 0.8039], ["O", "18f", 0.0301, 0.8434, 0.923]], "relaxed_in": "r²SCAN+U (U = 1.7 eV on Mn)", "starting_structure": "a calculated one from the Open Quantum Materials Database"}, "ground_state": {"method": "r²SCAN+U", "program": "dft", "energy_above_hull_meV_per_atom": 2, "magnetic_order": "ferromagnetic", "kind_of_order_is_decided_in_this_method": false}, "notes_on_the_results": {"notes": ["The conductivity isn't settled, since at 600 K the calculated widths of its phonons are on average 10.0% of their frequencies, and we trust this perturbation theory only up to 8%. Without four-phonon scattering, whose calculated rates are unsure once they are so high, the mean width would be 5.2%. The fitted force constants give no imaginary phonon.", "The solution itself came to 1.18 W/(m K), as a mean over directions. That and the figures below may be far off, and count as no values. In our tests, crystals that were too anharmonic mostly came out at 0.4 to 0.9 times their measured conductivities, but CuI at 4 times. The force constants were fitted to the forces in 48 randomly displaced supercells, with Born charges found by perturbation theory with PBEsol+U, on the crystal as relaxed in that, with a U of 3.9 eV on Mn.", "By direction, the solution came to 1.25 W/(m K) in the plane of a and b, and 1.03 along c.", "The heat capacity is 2.51 MJ/(m³ K). In displacements as large as classical thermal motion's, the cubic forces are 18% of the harmonic ones. The strongest bonds set that figure, which says little of a loosely held atom. Over all the modes, most of which carry little heat, the phonons' widths are on average 10.0% of their frequencies, and would be 5.2% without four-phonon scattering. Four-phonon collisions make 39% of the scattering of those that carry the heat.", "Half of the heat is carried by phonons below 62 cm⁻¹, and nine tenths below 303, in a spectrum that reaches 1270 and whose widest gap runs from 664 to 940. Half is carried by free paths of over 3.2 nm, in modes that hold 0.48% of the heat capacity. Half is carried by phonons that are faster than 2.9 km/s, and half by those that live longer than 1.1 ps. These medians follow whichever modes still carry the heat, so more scattering can raise them.", "By frequency, in steps of 50 cm⁻¹ from zero, the shares of the heat are 42, 24, 13, 4, 4, 3, 2 and 3%, with 5% above 400. By branch, counted from the lowest at each wavevector, the first 6 carry 15, 30, 16, 1, 1 and 0%, and the other 99 together 36%.", "These are the 8 modes with the largest shares of the heat on this mesh of 225 wavevectors, each with its number of equivalent wavevectors, its frequency, speed and lifetime, and their joint share: branch 2 at q = (1/5, 0, 0), ×6, 33 cm⁻¹, 3.8 km/s, 5.7 ps, 9.7%; branch 3 at q = (1/5, 0, 0), ×6, 63 cm⁻¹, 6.3 km/s, 1.5 ps, 6.7%; branch 2 at q = (0, 1/5, 1/3), ×6, 35 cm⁻¹, 3.3 km/s, 5.5 ps, 5.5%; branch 2 at q = (1/5, 0, 1/3), ×6, 39 cm⁻¹, 3.7 km/s, 4.2 ps, 5.3%; branch 1 at q = (0, 1/5, 1/3), ×6, 33 cm⁻¹, 3.1 km/s, 3.0 ps, 2.7%; branch 3 at q = (0, 0, 1/3), ×2, 29 cm⁻¹, 5.6 km/s, 3.6 ps, 2.3%; branch 2 at q = (0, 1/5, 2/3), ×6, 45 cm⁻¹, 3.1 km/s, 3.2 ps, 2.1%; branch 1 at q = (1/5, 0, 0), ×6, 28 cm⁻¹, 2.9 km/s, 2.0 ps, 2.0%. The modes nearest Γ also stand for the longer waves that the mesh misses, so their shares, and those of the lowest frequencies, depend on the mesh. The four-phonon rates are sampled at random, so the lifetime and share of a mode that is scattered mostly that way can be far off.", "It would be 28% higher without four-phonon scattering, the same with one isotope of each element, and the same by relaxation times. Tunnelling between modes gives 66% of it, or 0.78 W/(m K), which is left out of the shares of the heat above. Our own correction for the longest sound waves, which phono3py's mesh samples poorly, gives 5% of the conductivity. In grains of 100 nm, whose walls scatter every phonon, it is 1.15 W/(m K), or 97% as much. That includes 0.78 W/(m K) of tunnelling, which was calculated again with the walls' scattering added to the modes' widths. Of the heat in those grains, tunnelling aside, half is carried below 63 cm⁻¹ and nine tenths below 330, and the lowest three branches carry 58%. With tunnelling, the conductivity within such a grain is 1.22 W/(m K) along a, 1.22 along b and 1.01 along c. Tunnelling isn't calculated again for the mean values without four-phonon scattering and with one isotope of each element, but is held at 0.78 W/(m K).", "By the fitted force constants, the lowest optical mode at Γ is 79 cm⁻¹, with 81% of its kinetic energy on O (41% on O1 and 27% on O3) and 16% on Zr (10% on Zr2); and the lowest mode of the waves that double the cell, at q = (1/2, 0, 1/2), is 47 cm⁻¹, with 52% of its kinetic energy on O (16% on O3 and 13% on O4), 26% on Zr (20% on Zr2) and 17% on P. A mode can be low because its atoms are heavy, so these shares needn't show which atom is held most loosely.", "At 600 K its phonons are strongly damped. Heat then also shifts their frequencies, which is left out, and can change the value by a third or more.", "A separate calculation of its harmonic spectrum, by frozen waves, found no imaginary mode at its own wavevectors.", "The remaining notes are on the crystal's structure and ground state.", "The magnetic order is undecided, since the lowest states are too close to rank with confidence. The spins lie 8.9 Å or more apart and hardly couple, so they would be paramagnetic at all but the lowest temperatures.", "The gap depends on the order: in r²SCAN+U and on the same k-points, another state, with opposed spins and no net moment, has a gap that is 0.06 eV wider."]}, "run_times": {"this_property": ["Drawing of randomly displaced supercells: 4 s on 4 vCPUs (AMD EPYC).", "r²SCAN+U single point, 52 runs (spin-polarised): from 14 s (105 atoms, 2 k-points) to 77 s (175 atoms, 4 k-points) on 16 vCPUs (AMD EPYC), summing to 34 min.", "PBEsol+U single point (35 atoms, 3×3×3 k-mesh, spin-polarised): 20 s on 4 vCPUs (AMD EPYC).", "PBEsol+U single point (35 atoms, 98 k-points, spin-polarised): 15 s on 16 vCPUs (AMD EPYC).", "PBEsol+U relaxation (35 atoms, 3×3×3 k-mesh, spin-polarised, 6 steps): 17 s on 16 vCPUs (AMD EPYC).", "PBEsol+U single point with band energies, 2 runs (35 atoms, 98 k-points, spin-polarised): 27 s (bands at 14 k-points) and 32 s (bands at 43 k-points) on 16 vCPUs (AMD EPYC).", "PBEsol+U DFPT permittivity and Born charges with their ground state (35 atoms, 3×3×3 k-mesh, further k-points of its own for the field's response, spin-polarised): 52 s on 16 vCPUs (AMD EPYC).", "phono3py and FourPhonon, phonon Boltzmann transport with three-phonon scattering and randomly sampled four-phonon processes, after a fit of force constants to given forces (35 atoms, 225 three-phonon q-points): 11 min on 16 vCPUs (Intel Xeon).", "Together these used 13 vCPU-hours."]}}